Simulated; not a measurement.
{"formula": "Tl2Cr2USe6", "space_group": "C2/m", "property": "orbital make-up of the electronic states", "method": {"name": "r²SCAN+rVV10, with Löwdin's projections of the states", "program": "our DFT code", "known_error": "In our tests on 61 crystals, our DFT code and VASP agreed within 0.05 eV on a centre and 1 point on a share nine times in ten, but another choice of orbitals often changes a share by 10 to 60% of itself, and typically moves a centre by 0.1 eV, or by 0.3 for an early metal's d and 0.7 for a metal's p."}, "notes": ["Our DFT code projects the states on free atoms' orbitals, made orthogonal by Löwdin's method, and our own script averages over energy, so counts and shares are approximate.", "A shell's centre is the mean energy of the middle 80% of its filled states, over all its element's atoms, and its marks are the means around their 10% and 90% points. Its count includes its share of the bonds, so a formally empty shell has one too.", "Energies are from the valence-band top, and states are counted down to −12 eV, or −17 for Tl 6s, Tl 6p, Cr 3d, U 6d and Se 4p. A shell may have gaps between its marks, so its centre is a mean and needn't be a level. Weight in a distant band can pull a mark far out, and the centre too.", "In reality the 5f states of U are much changed by spin–orbit coupling and by correlation, which are left out, so their figures are only a rough guide.", "The shares of the highest filled and the lowest empty state are means over any states that are degenerate with them. Those within 0.3 eV can differ, since a flatter band nearby can outweigh that state.", "The rest of the states lies in shells that aren't named, such as most elements' outer s, or in no orbital, as between the atoms. Most metals' empty p shells aren't projected on, so their neighbours' counts and shares take in part of that weight.", "The d shell of U is wide enough to take in part of the neighbours' states, so its weight in the filled states can be too high.", "These states are calculated without spin–orbit coupling, which would split Se 4p and Tl 6p, and could mix or swap the make-up of the band edges.", "The remaining notes are on the crystal's structure and ground state.", "A partly filled 5f shell has several states in r²SCAN, and a calculation can end in one that is up to 0.1 eV per atom above the lowest, with another gap and another ranking of the magnetic orders.", "The ground state's moments on uranium are the spins alone, without the orbital moments that spin–orbit coupling brings. The real moments on uranium, and their order, may be quite different, or they may vanish.", "r²SCAN puts the filled 5f levels of uranium too high and the empty ones too low, so the real gap may be much wider than r²SCAN's.", "r²SCAN+rVV10 can choose the wrong magnetic order, or give one to a crystal that really has none."], "values": {"filled_shells": {"Tl 6s": {"electrons_per_atom": 1.9, "centre_eV": -5.22, "lower_mark_eV": -6.8, "upper_mark_eV": -1.7}, "Tl 6p": {"electrons_per_atom": 1.0, "centre_eV": null, "lower_mark_eV": null, "upper_mark_eV": -1.8}, "Cr 3d": {"electrons_per_atom": 4.7, "centre_eV": -2.51, "lower_mark_eV": -4.5, "upper_mark_eV": -1.3}, "U 6d": {"electrons_per_atom": 2.4, "centre_eV": null, "lower_mark_eV": null, "upper_mark_eV": -1.8}, "U 5f": {"electrons_per_atom": 2.9, "centre_eV": -0.73, "lower_mark_eV": -2.5, "upper_mark_eV": -0.1}, "Se 4p": {"electrons_per_atom": 4.5, "centre_eV": -2.95, "lower_mark_eV": -4.9, "upper_mark_eV": -1.3}}, "shares_within_0.3_eV_of_the_valence_band_top_percent": {"U 5f": 79, "Se 4p": 12, "Cr 3d": 5, "Tl 6p": 1, "Tl 6s": 1, "the rest": 1}, "shares_within_0.3_eV_of_the_conduction_band_bottom_percent": {"U 5f": 40, "Cr 3d": 31, "Se 4p": 14, "Tl 6p": 8, "U 6d": 2, "Tl 6s": 1, "the rest": 5}, "shares_of_the_highest_filled_state_percent": {"U 5f": 66, "Se 4p": 24, "Tl 6s": 5, "Cr 3d": 2, "Tl 6p": 1, "the rest": 2}, "shares_of_the_lowest_empty_state_percent": {"U 5f": 40, "Cr 3d": 38, "Tl 6p": 9, "Se 4p": 6, "U 6d": 2, "the rest": 5}, "other_spins_edge_below_the_valence_band_top_eV": 0.47, "other_spins_edge_above_the_conduction_band_bottom_eV": 1.1, "top_and_bottom_have_opposite_spins": false}, "structure": {"cell": {"a": 6.538, "b": 11.518, "c": 8.007, "beta": 104.69}, "sites": [["Tl", "4g", 0, 0.1562, 0], ["Cr", "4h", 0, 0.3331, 0.5], ["U", "2c", 0, 0, 0.5], ["Se", "4i", 0.3055, 0, 0.3085], ["Se", "8j", 0.2383, 0.1806, 0.6914]], "relaxed_in": "r²SCAN+rVV10", "starting_structure": "a calculated one from the Alexandria database"}, "ground_state": {"method": "r²SCAN+rVV10", "program": "our DFT code", "energy_above_hull_meV_per_atom": 29, "magnetic_order": "ferromagnetic"}, "notes_on_the_results": {"notes": ["Part of Tl 6p lies far down, among the s bands, which pull its lower mark down to −13.1 eV, and can pull its centre too, which comes out at −5.14 eV, so neither is given as a value.", "Part of U 6d lies far down, among the s bands, which pull its lower mark down to −13.2 eV, and can pull its centre too, which comes out at −4.84 eV, so neither is given as a value."]}, "run_times": {"this_property": ["Our DFT code, r²SCAN+rVV10 single point with density of states (11 atoms, 144 k-points, 700-point k-mesh for the density of states, spin-polarised): 3.5 min on 16 vCPUs (Intel Xeon)."]}}